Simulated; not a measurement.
{"formula": "Ag2In2TeSe3", "space_group": "C2", "property": "point defect", "of": {"defect": "N on Se's site", "site": ["Se", "2b", 0, 0.7603, 0.5]}, "method": {"name": "DD-RSH-CAM supercell at one k-point, with the atoms held where r²SCAN+rVV10 left them after a search in PBEsol, and corrected for its size", "program": "VASP 6.6.1, with our DFT code for the band gap and the permittivities, and pydefect 0.10.1 for the correction", "known_error": "Four deep acceptors' levels were 0.4 to 1.2 eV deeper than measured."}, "notes": ["Those differ slightly, which adds to the error of any difference between the runs, and can by itself fail a check.", "Charges from +1 to −1 were calculated, in a supercell of 48 atoms whose images lie 11.5 Å apart. There, at one mean-value k-point, away from Γ, VASP relaxed eleven defect structures with PBEsol, and then, with r²SCAN+rVV10, the best at each charge that the defect held. A relaxation stops, often at its first step in the second functional, once it is predicted to gain under 4 meV more in the first or 8 meV in the second, and that gain is counted. One that runs out of steps may have up to 50 meV left. The size correction (after Kumagai and Oba) uses a static permittivity of 10.2 to 10.9 by axis, from our DFT code's perturbation theory with r²SCAN. That functional gives this crystal a direct gap of only 0.44 eV, so the permittivity is a rough one, from a coarse k-mesh that avoids the points of high symmetry. Of two sites it is on the one that is lowest at a charge of −1, by 0.07 eV in PBEsol. Its other charges were started only there, and on another site its levels may differ.", "Only the nearest neighbours are listed, so longer bonds may be left out.", "The remaining notes are on the crystal's structure and ground state.", "r²SCAN+rVV10 puts Cu's and Ag's filled d levels too high, so such a compound's gap is typically 0.6 to 1.1 eV too narrow, and can close."], "caution": "Some of these results are doubtful; see the notes after them.", "structure": {"cell": {"a": 13.485, "b": 6.165, "c": 6.248, "beta": 116.81}, "sites": [["Ag", "4c", 0.1331, 0, 0.8679], ["In", "4c", 0.1272, 0.5196, 0.3848], ["Te", "2a", 0, 0.2526, 0], ["Se", "2b", 0, 0.7603, 0.5], ["Se", "4c", 0.2507, 0.2659, 0.7412]], "relaxed_in": "r²SCAN+rVV10", "starting_structure": "a calculated one from the Open Quantum Materials Database"}, "values": {"host_band_gap_eV": 1.26, "stable_charges": [0, -1], "transition_levels": [{"charges": "0/-1", "above_valence_band_eV": 0.17, "below_conduction_band_eV": 1.09}]}, "ground_state": {"method": "r²SCAN+rVV10", "program": "our DFT code", "energy_above_hull_meV_per_atom": 8, "magnetic_order": "none"}, "notes_on_the_results": {"notes": ["VASP then ran DD-RSH-CAM on two of the defect's structures and on the perfect cell, with the atoms held. Those are the states that were stable in r²SCAN or might become so, and the hybrid hasn't tested any other charge. The valence-band top is the perfect cell's highest level, moved by r²SCAN's step from its k-point to the true top, and the gap of 1.3 eV is DD-RSH-CAM's by our DFT code. These values leave out spin–orbit coupling, which narrows the ground state's gap by 0.08 eV. DD-RSH-CAM's share of exact exchange falls from 100% at short range to 11% at long range, which is the inverse of the crystal's electronic permittivity, and is half way between at 0.4 Å.", "As the Fermi level rises through the gap, the defect's charge goes from 0 to −1. (0/−1) lies 0.17 eV above the valence-band top and 1.09 eV below the conduction-band bottom. No positive state was found to be stable in the gap.", "Counting from the valence-band top, the study from r²SCAN+rVV10's energies, in HSE06's gap of 0.9 eV, has (0/−1) shallow, about 0.049 eV from the valence-band top by a hydrogen-like model.", "At a charge of −1, it has 2 In at 2.11 Å and 2 Ag at 2.20 Å, where Se had 2 In at 2.60 Å and 2 Ag at 2.64 Å. At a charge of 0, with one unpaired electron and 51% of the atoms' spin on one N, it has 2 In at 2.11 Å and 2 Ag at 2.20 Å, where Se had 2 In at 2.60 Å and 2 Ag at 2.64 Å.", "At a charge of −1, DD-RSH-CAM leaves a force of 0.7 eV/Å, net of any in the perfect cell, on an atom, so that state might gain up to some tenths of an eV by relaxing."]}, "run_times": {"this_property": ["Our DFT code, r²SCAN DFPT permittivity and Born charges with their ground state (8 atoms, 180 k-points, further k-points of its own for the field's response): 4.2 min on 16 vCPUs (AMD EPYC).", "Our DFT code, RPA@r²SCAN dielectric matrix at one q-point with its ground state (8 atoms, 4 k-points, 967 empty bands, 150 eV screening cutoff): 25 s on 16 vCPUs (AMD EPYC).", "Our DFT code, DD-RSH-CAM single point (8 atoms, 75 k-points): 3.1 min on 16 vCPUs (AMD EPYC).", "Our DFT code, DD-RSH-CAM's screened stand-in single point with band energies (8 atoms, 75 k-points, bands at 1 k-point): 2.9 min on 16 vCPUs (AMD EPYC).", "Our DFT code, r²SCAN single point, 2 runs (8 atoms): 10 s (36 k-points) and 22 s (180 k-points) on 4 vCPUs (AMD EPYC).", "Our DFT code, r²SCAN single point with band energies (8 atoms, 96 k-points, bands at 180 k-points): 14 s on 16 vCPUs (AMD EPYC).", "Our DFT code, r²SCAN single point with band energies, 3 runs (8 atoms, 96 k-points): from 13 s (bands at 6 k-points) to 16 s (bands at 15 k-points) on 4 vCPUs (AMD EPYC), summing to 43 s.", "Our DFT code, HSE06 single point with band energies (8 atoms, 75 k-points, bands at 1 k-point): 2.5 min on 16 vCPUs (AMD EPYC).", "Our DFT code, HSE06 single point (8 atoms, 75 k-points): 1.9 min on 16 vCPUs (AMD EPYC).", "Our DFT code, r²SCAN single point with band energies (8 atoms, 75 k-points, bands at 4 k-points): 13 s on 4 vCPUs (AMD EPYC).", "Our DFT code, r²SCAN DFPT permittivity and Born charges with their ground state (8 atoms, 32 k-points): 1.9 min on 16 vCPUs (AMD EPYC).", "Our DFT code, r²SCAN DFPT Γ-point phonons with their ground state (8 atoms, 32 k-points): 12 min on 16 vCPUs (AMD EPYC).", "pydefect, finite-size charge corrections, 11 runs: 2 to 3 s each on 4 vCPUs, summing to 23 s.", "Its runs, timed or not, include those on the perfect crystal, and the semilocal search for the defect's structures."]}}